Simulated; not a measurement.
{"step": "(Cp)* → cyclo[CCHCHCHCH]* + H*", "abbreviations": {"Cp": "cyclopentadienyl, C5H5"}, "face": "ScSi(010)", "about": "Part of a network of reactions for the thermal atomic layer deposition of ScSi on itself. The slab was cut from the crystal at rev-vdW-DF2's lattice (a = 3.975, b = 9.870, c = 3.658 Å), and is 7.6 Å thick, with its lowest 50% of atoms held and Sc and Si outermost. In rev-vdW-DF2 it had the lowest surface energy of 26 endings of 9 low-index faces that aren't polar, each in its smallest cell, at chemical potentials midway between those of the film's equilibria with its two neighbouring solids. In rev-vdW-DF2's tests of this slab with Cl, CO and an adatom, a finer k-mesh than the energies' moved an energy of adsorption by up to 0.01 eV (0.6%), a wider cell (where the site was the same) by 0.007 eV (0.3%), and more held layers by 0.02 eV (1.1%), where the percentages are of those energies' mean size. Its low work function can bring the program's warning of density in the vacuum, but 7.5 Å more vacuum moved the energies of HN(CH₃)₂, CH₃ and Br by at most 0.001 eV (0.1% of their binding).", "method": "Plane-wave PAW DFT in our DFT code. rev-vdW-DF2 made the structures and vibrations, from starts that learned potentials proposed, and r²SCAN+rVV10, optB88-vdW and RPBE are single points on those structures. optB88-vdW is close kin to rev-vdW-DF2, so their agreement shows little, and RPBE has no dispersion, so it binds large fragments too weakly. A star marks what is adsorbed. Each fragment is alone in its cell on a clean face, where a film that grows is crowded and rough. Energies are electronic, with no zero-point energy unless they say so. The slab is Sc32Si32, with its lowest 32 atoms held, in a cell of 1.16 nm² by 25 Å, with a dipole correction. Its k-mesh is 2×2 shifted for structures and 3×3 for energies, which are extrapolated from a Gaussian smearing of 0.2 eV. Each energy had a search for lower electronic states. rev-vdW-DF2's also tested for a magnet, and the other methods have spin only where it found one. Wavenumbers are with the slab held still, so by the reduced mass the stretch of a bond to one of its atoms is too low, by up to about half where that atom is much the lighter. Reactants and products are each at their lowest found, and apart, from runs that aren't among those timed here. Atoms count as bonded within 1.22 times the sum of their covalent radii plus 0.1 Å, and hollows of different stacking aren't told apart.", "search": "The learned potential PET-MAD began 18 scans and 40 guesses with the bonds half made, and refined the lowest, which it also tried at 24 other places. Another learned potential climbed from 32 copies of the lowest tops. DFT tried 4 of the lowest paths, and a lower one may exist. Moves between sites and conformers are taken to be faster than the step. One calculator jumped between all these structures, which is the likely cause of any warning on its trajectory's energy.", "known_errors": ["Against 15 barriers of small molecules on Ru, Rh, Ir and NiAl, derived from measurements (three are those of functionals that match molecular beams, one of them RPBE), the mean absolute error was 0.41 eV (46% of the mean size) in rev-vdW-DF2, 0.50 (55%) in r²SCAN+rVV10, 0.35 (39%) in optB88-vdW and 0.16 (18%) in RPBE. On average rev-vdW-DF2 put the 7 from the gas 0.56 eV (77%) too low, the 5 splittings on the surface 0.29 eV (31%) too low and the 3 recombinations 0.28 eV (22%) too high. In rev-vdW-DF2, 29 differences between them of over 0.2 eV (0.87 on average) were 58% off, and 86% had the right sign. So rev-vdW-DF2 missed our pass mark (0.2 eV and 25%, with differences under 50% off and 85% right in sign). RPBE met it. Trends between faces are barely tested. No measured case had a halogen, a precursor or a large ligand, or was on Mo or a silicide.", "A random 162 steps were searched again on PET-MAD alone, about three times as hard and from another seed. In rev-vdW-DF2 its top was over 0.1 eV lower (about 14% of a typical barrier) in 24, and that much higher in 11. Only 10 of the lower ones were converged saddles that lead to the products, and those were at most 0.5 eV lower.", "As a test of the program alone, VASP made r²SCAN+rVV10 single points on the same structures for 1099 steps of smaller fragments without spin. Its barriers differed from our DFT code's by a mean 0.004 eV (0.6% of their mean size), and by at most 0.03."], "outcome": "The top is a saddle that was converged on DFT's forces, with a negative curvature along its mode. DFT relaxations from its two sides gave the structures before and after it. Those could stop at 0.05 eV/Å, so either may be a shelf and no true minimum.", "top_above_the_reactants_eV": {"rev-vdW-DF2": 1.57, "r²SCAN+rVV10": 1.66, "optB88-vdW": 1.62, "RPBE": 1.72, "range": "0.15 eV, 9% of their mean size (0.09 eV without RPBE)"}, "reaction_energy_eV": {"rev-vdW-DF2": 0.44, "r²SCAN+rVV10": 0.42, "optB88-vdW": 0.38, "RPBE": 0.47, "range": "0.09 eV, 21% of their mean size (0.06 eV without RPBE)", "signs": "agree"}, "rates": {"about": "By transition-state theory, at kT/h over the highest in free energy of the top and the two sides, with no tunnelling, diffusion or count of equivalent paths. Where two fragments meet, a constant is per site, and is to be multiplied by both coverages. The adsorbate's atoms vibrate harmonically on a rigid slab, with imaginary modes and those under 50 cm⁻¹ raised to that, which understates the entropy of what is loosely bound.", "°C": [200, 300, 400], "forward": {"rev-vdW-DF2_zero_point_change_to_the_top_eV": -0.19, "rev-vdW-DF2_prefactor_over_the_top_at_300_°C_per_s": "1.8e+12", "log10_rate_constant_per_s": {"rev-vdW-DF2": [-2.5, 0.2, 2.0], "r²SCAN+rVV10": [-3.5, -0.7, 1.3], "optB88-vdW": [-3.1, -0.3, 1.6], "RPBE": [-4.1, -1.2, 0.8], "range": [1.6, 1.4, 1.2], "range_without_RPBE": [1.0, 0.9, 0.7]}}, "backward": {"rev-vdW-DF2_zero_point_change_to_the_top_eV": -0.04, "rev-vdW-DF2_prefactor_over_the_top_at_300_°C_per_s": "8.6e+12", "log10_rate_constant_per_s": {"rev-vdW-DF2": [1.2, 3.3, 4.8], "r²SCAN+rVV10": [0.0, 2.3, 3.9], "optB88-vdW": [0.0, 2.3, 3.9], "RPBE": [-0.2, 2.2, 3.8], "range": [1.4, 1.1, 1.0], "range_without_RPBE": [1.2, 1.0, 0.9]}}}, "in_rev-vdW-DF2": {"apart": {"(Cp)*": "C to 1 Sc (×5)", "cyclo[CCHCHCHCH]*": "C to 2 Sc; C to 1 Sc (×4)", "H*": "H to 2 Sc"}, "along_the_path": {"before": {"eV_against_the_top_on_the_structures_mesh": -1.56, "parting_C5–H6_Å": 1.09, "bonded": "C to 1 Sc (×5)"}, "top": {"eV_against_the_top_on_the_structures_mesh": 0.0, "parting_C5–H6_Å": 1.59, "bonded": "C to 1 Sc (×4); C to 2 Sc; H to 1 Sc"}, "after": {"eV_against_the_top_on_the_structures_mesh": -0.72, "parting_C5–H6_Å": 2.76, "bonded": "C to 1 Sc (×4); C to 2 Sc; H to 2 Sc and 1 Si"}}, "at_the_top": {"bonds_to_the_slab_Å": {"C1–Sc(s)": [2.53], "C3–Sc(s)": [2.47], "C5–Sc(s)": [2.41, 2.48], "H6–Sc(s)": [1.99], "C7–Sc(s)": [2.56], "C9–Sc(s)": [2.57]}, "own_bonds_Å": {"C1–C3": 1.41, "C3–C5": 1.44, "C5–C7": 1.44, "C1–C9": 1.42, "C7–C9": 1.42}, "bader_charge_e": -1.31, "bader_charges_e": {"C1": -0.15, "C3": -0.17, "C5": -0.46, "C7": -0.15, "C9": -0.15}, "work_function_eV": {"clean": 2.93, "with_it": 3.34}, "d_band_centre_of_the_bonded_atoms_when_clean_eV": 1.38, "largest_move_of_a_slab_atom_Å": 0.39, "wavenumbers_cm-1": "1138i 85 119 178 210 274 293 582 600 666 727 738 799 817 830 838 980 1018 1039 1098 1142 1259 1283 1334 1391 1392 2989 3097 3114 3125", "structure_Å": "C1 0.00 0.00 2.77; H2 0.93 0.46 3.09; C3 -0.15 -1.30 2.24; H4 0.65 -2.05 2.16; C5 -1.54 -1.56 1.94; H6 -1.28 -2.86 1.04; C7 -2.23 -0.38 2.38; H8 -3.30 -0.22 2.34; C9 -1.29 0.59 2.84; H10 -1.52 1.59 3.20; Sc(s) -0.75 0.18 0.36; Sc(s) -3.00 -2.33 0.18"}}, "run_times": ["a search for a fragment's poses with the learned potential PET-MAD (74 atoms): 480 s on 16 vCPUs (AMD EPYC).", "a search for a step's saddles with the learned potential PET-MAD (74 atoms): 351 s on 16 vCPUs (AMD EPYC).", "rev-vdW-DF2 search for a saddle and its ends in our DFT code, with the learned potential PET-MAD choosing the steps, 2 runs (74 atoms): 488 to 574 s each on 16 vCPUs (AMD EPYC, Intel Xeon).", "rev-vdW-DF2 relaxation of a slab in our DFT code (64 atoms): 66 s on 16 vCPUs (Intel Xeon).", "rev-vdW-DF2 single point on a slab in our DFT code, with a search for lower electronic states, 3 runs (64 to 74 atoms): 26 to 334 s each on 16 vCPUs (AMD EPYC, Intel Xeon).", "r²SCAN+rVV10 single point on a slab in our DFT code, with a search for lower electronic states, 2 runs (64 to 74 atoms): 99 to 216 s each on 16 vCPUs (AMD EPYC, Intel Xeon).", "optB88-vdW single point on a slab in our DFT code, with a search for lower electronic states, 2 runs (64 to 74 atoms): 34 to 92 s each on 16 vCPUs (AMD EPYC, Intel Xeon).", "RPBE single point on a slab in our DFT code, with a search for lower electronic states, 2 runs (64 to 74 atoms): 48 to 58 s each on 16 vCPUs (Intel Xeon).", "searches for saddles and their ends with a learned potential, and not DFT (74 atoms): 13 s on one shared H100.", "rev-vdW-DF2 force constants of an adsorbate by finite differences in our DFT code, 2 runs (74 atoms): 360 to 455 s each on 16 vCPUs (AMD EPYC, Intel Xeon)."]}